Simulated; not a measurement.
{"formula": "NaLi2VSe4", "space_group": "I-42m", "property": "refractive index and optical absorption", "method": {"name": "r²SCAN+rVV10 by independent particles, moved to HSE06's gap, without excitons, local fields, phonons or spin–orbit coupling", "program": "dft", "known_error": "In our tests on 54 crystals with direct gaps over 1.2 eV, it missed the refractive index measured below the gap by 3% on average, while Abbe numbers were about a quarter too high, and absorption near the edge was often only half the measured."}, "notes": ["The onsets share the error of HSE06's gap. We have no test on such crystals, and in our tests on other compounds of early transition metals HSE06 was usually wider than the measured gap, mostly an edge of absorption, by 0.4 to 1.0 eV.", "Coordinates of k are in the reciprocal axes of the conventional cell.", "The remaining notes are on the crystal's structure and ground state.", "The gap in r²SCAN+rVV10 is typically 20 to 30% too narrow, by our tests."], "structure": {"cell": {"a": 6.39, "c": 9.657}, "sites": [["Na", "2a", 0, 0, 0], ["Li", "4d", 0, 0.5, 0.25], ["V", "2b", 0, 0, 0.5], ["Se", "8i", 0.2075, 0.2075, 0.3666]], "relaxed_in": "r²SCAN+rVV10", "starting_structure": "a calculated one from the Alexandria database"}, "values": {"refractive_index_at_long_wavelengths": 2.49, "electronic_permittivity": 6.21, "refractive_index_at_589_nm": 3.21, "refractive_index_at_589_nm_by_polarisation": {"across c": 3.15, "along c": 3.33}, "birefringence_at_long_wavelengths": 0.01, "birefringence_at_589_nm": 0.178, "abbe_number": null, "onset_of_direct_absorption_at_1_per_μm_eV": 2.18, "onset_above_band_gap_eV": 0.28, "onset_of_direct_absorption_at_10_per_μm_eV": 2.27, "direct_absorption_at_589_nm_per_μm": 0, "efficiency_of_an_ideal_solar_cell_0.5_μm_thick_by_direct_absorption_percent": 16.1}, "ground_state": {"method": "r²SCAN+rVV10", "program": "dft", "energy_above_hull_meV_per_atom": 62, "magnetic_order": "none"}, "notes_on_the_results": {"notes": ["Every transition is moved up by 0.68 eV, which makes the least direct gap 2.18 eV, as in HSE06. The band gap in HSE06 is 1.90 eV, and without phonons nothing is absorbed between the two.", "The transition across r²SCAN+rVV10's least direct gap, at a point near k = (0.14, 0, 1), is weak: its Kane energy 2|p|²/m is 0.47 eV, as a mean over polarisations (0.37 across c and 0.66 along c). That is summed over the 2 transitions within about 0.03 eV of the lowest. The first transition at that point whose mean Kane energy is 1 eV or more lies 1.11 eV higher. But absorption is strong just above that gap, so the transition across the least direct gap doesn't describe the edge.", "The polarisations' onsets lie close together: their spread, from where one reaches 1 per μm to where all do, is 0.01 eV.", "Up to 9 eV, the mean ε₂, smoothed by 0.1 eV, has 5 peaks, of which the lowest in energy and the most prominent are 8.3 at 2.5 eV, 7.1 at 3.4 eV, 9.0 at 4.5 eV and 3.6 at 6.2 eV.", "The mean index doesn't rise from 656 nm to 486, where it is 2.91 and 2.55, so it has no Abbe number.", "Sunlight (AM1.5G) offers 17.0 mA/cm² above the band gap of 1.90 eV, of which a film 500 nm thick on a mirror, with no reflection at its front, absorbs 11.0 by direct transitions. With only the radiative loss of a perfect absorber with that gap, a film's efficiency would be 16.1%."]}, "run_times": {"this_property": ["HSE06 single point with band energies (8 atoms, 75 k-points, bands at 7 k-points): 31 s on 16 vCPUs (Intel Xeon).", "r²SCAN+rVV10 single point with independent-particle optics (8 atoms, 72 k-points, 36-point k-mesh for the optics, 88 bands, k·p interpolation between the k-points): 17 s on 4 vCPUs (Intel Xeon).", "r²SCAN+rVV10 single point with independent-particle optics (8 atoms, 72 k-points, 1 k-point for the optics, 18 empty bands): 12 s on 4 vCPUs (Intel Xeon).", "Together these used 10 vCPU-minutes."]}}